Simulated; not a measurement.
{"formula": "KLaS2", "space_group": "R-3m", "property": "spin–orbit splittings at the band edges", "method": {"name": "r²SCAN with spin–orbit coupling", "program": "dft", "known_error": "In our tests on 11 semiconductors with no atom heavier than tellurium, r²SCAN's split-off energies were typically 5% under the measured ones (in Carrier and Wei, arXiv:cond-mat/0403409), while its gaps are usually too narrow, and its spin splittings have had only one test against measurement (Sakano et al., arXiv:1205.3005)."}, "notes": ["The bands, and so the gap, were made self-consistent with spin–orbit coupling, with no atom moved.", "The crystal has an inversion, which with time reversal keeps every level twofold, so no band's spins are split.", "Coordinates of k are in the reciprocal axes of the conventional cell.", "The remaining notes are on the crystal's structure and ground state.", "The gap in r²SCAN+rVV10 is typically 20 to 30% too narrow, by our tests."], "values": {"r²SCAN_gap_without_the_coupling_eV": 2.99, "r²SCAN_gap_with_the_coupling_eV": 2.95, "valence_top_at": "Γ", "conduction_bottom_at": "zone-boundary point k = (0, 0.5, 1)", "valence_split_off_energy_eV": 0.11, "valence_spin_splitting_meV": 0, "valence_spin_splitting_coefficient_α_eV_Å": 0, "conduction_spin_splitting_meV": 0, "conduction_spin_splitting_coefficient_α_eV_Å": 0}, "measured": ["Measured on KLaS2 (R-3m): band gap 3.82 eV (doped, band edge in photoluminescence excitation)."], "structure": {"cell": {"a": 4.273, "c": 21.747}, "sites": [["K", "3a", 0, 0, 0], ["La", "3b", 0, 0, 0.5], ["S", "6c", 0, 0, 0.2374]], "relaxed_in": "r²SCAN+rVV10", "starting_structure": "a measured one from the Crystallography Open Database"}, "ground_state": {"method": "r²SCAN+rVV10", "program": "dft", "energy_above_hull_meV_per_atom": 0, "magnetic_order": "none"}, "notes_on_the_results": {"notes": ["Without the coupling, the valence edge at Γ has three levels within 156 meV. With it, the second pair of levels there lies 70 meV lower than the first, and the third 212 meV lower. That fits one threefold level which the crystal field has split, with a split-off energy of 109 meV, though the levels' orbitals weren't examined.", "Without the coupling, the conduction edge isn't a threefold level that lies clear of the other bands, so it gets no split-off energy."]}, "run_times": {"this_property": ["r²SCAN single point, 2 runs (4 atoms): 4 s (108 k-points) and 5 s (392 k-points) on 4 vCPUs (AMD EPYC).", "r²SCAN single point with band energies, 2 runs (4 atoms, 108 k-points): 5 s (bands at 68 k-points) and 6 s (bands at 8 k-points) on 4 vCPUs (AMD EPYC).", "r²SCAN+SOC single point with band energies (4 atoms, 108 k-points, with a search for the band edges over many further k-points): 5 s on 16 vCPUs (AMD EPYC).", "Together these used 2.7 vCPU-minutes."]}}